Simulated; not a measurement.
{"formula": "Nd2Zn6Ge3", "space_group": "P-62m", "property": "electric field gradients and quadrupole couplings", "method": {"name": "r²SCAN", "program": "our DFT code", "known_error": "In our tests on 74 crystals, 83 quadrupole couplings of various elements lay typically 10% from the measured ones, and within 25% four times in five, though small ones can be far off."}, "notes": ["The gradients are for atoms at rest. Vzz is the tensor's principal value of largest size. A coupling is the size of eQVzz/h, for the isotope's tabulated quadrupole moment Q (Stone, IAEA, INDC(NDS)-0833, 2021). A site's number counts its element's sites in the structure's order.", "In our tests on five metals of lanthanides with 4f in the core, each relaxed in both codes, our DFT code's and VASP's gradients at atoms other than the lanthanide and Pt differed by up to a quarter, and small ones and their asymmetries by more.", "Any hyperfine field from the 4f moments of Nd is left out.", "The remaining notes are on the crystal's structure and ground state.", "Nd is calculated as trivalent, with its 4f electrons held in the core, so their moment and levels are left out. Its PAW file is pslibrary's, regenerated with an added f projector that was set by agreement with VASP."], "caution": "Some of these results are doubtful; see the notes after them.", "values": {"sites": {"Nd": {"Vzz_1e21_V_per_m2": null}, "Zn1": {"Vzz_1e21_V_per_m2": -3.15, "asymmetry": 0.01, "Vzz_axis": "at right angles to c", "isotope": "67Zn", "quadrupole_coupling_size_MHz": 9.3, "highest_NQR_line_MHz": 2.79}, "Zn2": {"Vzz_1e21_V_per_m2": -2.35, "asymmetry": 0.2, "Vzz_axis": "at right angles to c", "isotope": "67Zn", "quadrupole_coupling_size_MHz": 6.93, "highest_NQR_line_MHz": 2.06}, "Ge": {"Vzz_1e21_V_per_m2": 3.44, "asymmetry": 0.29, "isotope": "73Ge", "quadrupole_coupling_size_MHz": 16.3, "highest_NQR_line_MHz": 2.7}}}, "structure": {"cell": {"a": 7.597, "c": 4.081}, "sites": [["Nd", "2c", "1/3", "2/3", 0], ["Zn", "3f", 0.1884, 0, 0], ["Zn", "3g", 0.7108, 0, 0.5], ["Ge", "3g", 0.3802, 0, 0.5]], "relaxed_in": "r²SCAN", "starting_structure": "a measured one from the Crystallography Open Database"}, "ground_state": {"method": "r²SCAN", "program": "our DFT code", "energy_above_hull_meV_per_atom": 0, "magnetic_order_without_4f_moments": "none"}, "notes_on_the_results": {"notes": ["In 10²¹ V/m², Vzz comes out as −4.13 (asymmetry 0.00) at Nd. That isn't given as a value, since the 4f electrons are frozen as a round shell, which leaves out their own gradient.", "At Ge, a coarser mesh of k-points may change the gradient by up to a quarter, or by 0.04 × 10²¹ V/m² where it is small."]}, "run_times": {"this_property": ["Our DFT code, r²SCAN single point with electric field gradients (11 atoms, 1,296 k-points): 17 s on 16 vCPUs (AMD EPYC).", "Our DFT code, r²SCAN single point with electric field gradients (11 atoms, 588 k-points): 31 s on 4 vCPUs (AMD EPYC).", "Together these used 6.6 vCPU-minutes."]}}